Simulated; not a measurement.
{"formula": "NbB", "space_group": "Cmcm", "property": "surface energy and work function", "of": {"face": "(0 0 1)", "termination": "NbB, with NbB at 1.58 Å beneath it as cut"}, "method": {"name": "r²SCAN on a slab", "program": "dft", "known_error": "In our r²SCAN tests, work functions were 0.2 eV too low on average and up to 0.7 (37 faces of 16 crystals), and five elements' mean surface energies within 21% of measurement; compounds' are untested."}, "notes": ["The surface stress is rough: in our test on one face of a metal, it went from 0.8 to 1.9 N/m with the mesh and the thickness.", "The cut breaks 34.7 Nb–Nb (2.93 to 3.17 Å), 27.7 Nb–B (2.41 Å) and 6.9 B–B (1.88 Å) bonds per nm², for the two new faces together.", "The slab is bare and stoichiometric. A learned potential (PET-OMat) chose its cut and starting positions, from which r²SCAN relaxed it. A reconstruction may have been missed, and no other thickness was tried."], "values": {"surface_energy_J_per_m2": 3.32, "work_function_eV": 3.41, "tensile_surface_stress_averaged_over_directions_N_per_m": 2.8, "outer_atoms_move_out_from_slab_middle_A": {"Nb": -0.07, "B": -0.13}}, "measured": ["Measured on NbB (Cmcm): work function 3.58 eV (extrapolated to 0 K from linear high-temperature dependence)."], "structure": {"cell": {"a": 3.299, "b": 8.744, "c": 3.166}, "sites": [["Nb", "4c", 0, 0.1453, 0.25], ["B", "4c", 0, 0.4417, 0.25]], "relaxed_in": "r²SCAN", "starting_structure": "a measured one from the Crystallography Open Database", "slab": {"atoms": 20, "thickness_A": 15.8, "surface_cell": {"a": 3.3, "b": 4.67, "gamma": 69.3}}}, "ground_state": {"method": "r²SCAN", "program": "dft", "energy_above_hull_meV_per_atom": 0, "magnetic_order": "none"}, "run_times": {"this_property": ["The learned potential PET-OMat, first guess at the structure, which DFT may not use (4 atoms): 11 s on 4 vCPUs (AMD EPYC).", "The learned potential PET-OMat, screening and relaxations of candidate slabs, 3 runs (at most 112 atoms): from 22 s (1 face) to 79 s (12 faces) on 16 vCPUs, summing to 2.0 min.", "r²SCAN relaxation in a fixed cell, 3 runs (cell with vacuum): from 18 s (16 atoms, 132 k-points, 4 steps) to 74 s (20 atoms, 121 k-points, 5 steps) on 16 vCPUs (AMD EPYC), summing to 2.0 min.", "r²SCAN single point, 3 runs (cell with vacuum): from 8 s (16 atoms, 306 k-points) to 32 s (20 atoms, 289 k-points) on 16 vCPUs (AMD EPYC), summing to 52 s.", "r²SCAN single point, 3 runs (4 atoms): from 10 s (6,069 k-points) to 12 s (4,590 k-points) on 4 vCPUs (AMD EPYC), summing to 33 s.", "Together these used 82 vCPU-minutes.", "These runs were for 3 cuts of its faces together."]}}